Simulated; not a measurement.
{"formula": "Zn(OH)F", "space_group": "Pnma", "property": "electric field gradients and quadrupole couplings", "method": {"name": "r²SCAN", "program": "dft", "known_error": "In our tests on 74 crystals, 83 quadrupole couplings of various elements lay typically 10% from the measured ones, and within 25% four times in five, though small ones can be far off."}, "notes": ["The gradients are for atoms at rest. Vzz is the tensor's principal value of largest size. A coupling is the size of eQVzz/h, for the isotope's tabulated quadrupole moment Q (Stone, IAEA, INDC(NDS)-0833, 2021).", "Our tests had no ²H. Where water or a CH₃, NH₃ or NH₄ group turns, a measured coupling is an average, and can be far smaller.", "The remaining notes are on the crystal's structure and ground state.", "A real form can lie above another if it is made at high pressure or temperature. DFT can also misrank two forms, as r²SCAN puts rutile above anatase, and hcp Co above bcc.", "The gap in r²SCAN is typically 20 to 30% too narrow, by our tests."], "caution": "The crystal's structure or ground state is in some doubt; see the notes after the results.", "values": {"sites": {"Zn": {"Vzz_1e21_V_per_m2": -2.46, "asymmetry": 0.28, "Vzz_axis": "along b", "isotope": "67Zn", "quadrupole_coupling_size_MHz": 7.25, "highest_NQR_line_MHz": 2.14}, "O": {"Vzz_1e21_V_per_m2": 10.4, "asymmetry": 0.01, "isotope": "17O", "quadrupole_coupling_size_MHz": 6.44, "highest_NQR_line_MHz": 1.93}, "H": {"Vzz_1e21_V_per_m2": 4.04, "asymmetry": 0.01, "isotope": "2H", "quadrupole_coupling_size_MHz": 0.279, "highest_NQR_line_MHz": 0.21}, "F": {"Vzz_1e21_V_per_m2": -5.09, "asymmetry": 0.45}}}, "structure": {"cell": {"a": 10.312, "b": 3.127, "c": 4.63}, "sites": [["Zn", "4c", 0.1286, 0.25, 0.0153], ["O", "4c", 0.4462, 0.25, 0.29], ["H", "4c", 0.4213, 0.25, 0.0884], ["F", "4c", 0.3007, 0.25, 0.7811]], "relaxed_in": "r²SCAN", "starting_structure": "a measured one from the Crystallography Open Database"}, "ground_state": {"method": "r²SCAN", "program": "dft", "energy_above_hull_meV_per_atom": 25, "magnetic_order": "none"}, "notes_on_the_results": {"notes": ["The remaining notes are on the crystal's structure and ground state.", "The crystal lies 25 meV per atom above another structure of this formula, one built by analogy with a form of CdOHF, in space group P2_12_12_1."]}, "run_times": {"this_property": ["r²SCAN single point with electric field gradients (16 atoms, 240 k-points): 16 s on 4 vCPUs (AMD EPYC)."]}}